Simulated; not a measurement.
{"formula": "CrFe5Al4", "space_group": "P4/mmm", "property": "magnetic ground state among collinear orders", "method": {"name": "r²SCAN", "program": "dft", "known_error": "On metals of V to Ni other than oxides and halides in our tests, it told rightly whether a magnet has a net moment or is an antiferromagnet in 82 of 96, made strong magnets' net moments 14% too large on average, and gave moments to 13 of 22 that have no magnetic order. Its competing phases and elements may have used any of our builds. Put on one zero, their energies agreed within 0.13 meV per atom in nine of ten, but about one magnetic run in fifty ended in another state."}, "notes": ["The moments are spins alone, and a site's is that within a sphere whose radius is about 0.4 of its atom's shortest bond.", "A label such as Fe1 counts that element's sites, in the structure's order.", "r²SCAN puts the magnetic metals Cr, Fe and Co too low in energy beside many of their compounds, so one that has been made can seem unstable, most of all where that element is among its competing phases.", "Plain r²SCAN's moments in the antiferromagnetic metals that we tested were about right where the measured ones are large, but 1 to 2 μB too high where those are about 2 μB or less. Plain r²SCAN also gives moments, small or large, to many metals that have no magnetic order."], "caution": "Some of these results are doubtful; see the notes after them.", "values": {"magnetic_order": "antiferromagnetic", "kind_of_order_is_decided_in_this_method": true, "net_moment_μB_per_formula_unit": 0.0, "site_moments_μB": {"Fe1": [2.43, -2.43], "Fe2": [2.45, -2.45], "Fe3": [1.94, -1.94]}, "list_of_orders": [{"order": "the ground state's order (spins opposed in none of the Fe2–Fe2 pairs at 2.67 Å, none of the Fe2–Fe3 pairs at 2.91 Å and all of the Fe1–Fe1 pairs at 2.91 Å)", "energy_meV_per_magnetic_atom": -151}, {"order": "spins opposed in half of the Cr–Fe2 pairs at 2.45 Å, none of the Fe2–Fe2 pairs at 2.67 Å, all of the Fe2–Fe3 pairs at 2.91 Å and half of the Fe1–Fe1 pairs at 2.91 Å (0.2 μB on Cr)", "energy_meV_per_magnetic_atom": -115}, {"order": "spins opposed in all of the Fe2–Fe2 pairs at 2.67 Å, all of the Fe2–Fe3 pairs at 2.91 Å and half of the Fe1–Fe1 pairs at 2.91 Å", "energy_meV_per_magnetic_atom": -105}, {"order": "spins opposed in all of the Cr–Fe2 pairs at 2.45 Å, none of the Fe2–Fe2 pairs at 2.67 Å, all of the Fe2–Fe3 pairs at 2.91 Å and none of the Fe1–Fe1 pairs at 2.91 Å (0.3 μB on Cr)", "energy_meV_per_magnetic_atom": -42}, {"order": "parallel spins (0.2 μB on Cr)", "energy_meV_per_magnetic_atom": 0}, {"order": "Cr opposed to Fe (spins opposed in all of the Cr–Fe2 pairs at 2.45 Å, none of the Fe2–Fe2 pairs at 2.67 Å, none of the Fe2–Fe3 pairs at 2.91 Å and none of the Fe1–Fe1 pairs at 2.91 Å) (2.0 μB on Cr)", "energy_meV_per_magnetic_atom": 24}]}, "structure": {"cell": {"a": 2.911, "c": 14.464}, "sites": [["Cr", "1a", 0, 0, 0], ["Fe", "1d", 0.5, 0.5, 0.5], ["Fe", "2h", 0.5, 0.5, 0.0923], ["Fe", "2h", 0.5, 0.5, 0.2932], ["Al", "2g", 0, 0, 0.1973], ["Al", "2g", 0, 0, 0.3924]], "relaxed_in": "r²SCAN", "starting_structure": "a calculated one from the Alexandria database"}, "ground_state": {"method": "r²SCAN", "program": "dft", "energy_above_hull_meV_per_atom": 144}, "notes_on_the_results": {"notes": ["By their coarse meshes of k-points, the list's energies can be several meV off.", "Spins are parallel out to 2.67 Å, and opposed in all of the Fe1–Fe1 pairs at 2.91 Å and in all of the Fe2–Fe2 pairs at 2.91 Å. The spins form alternating (110) layers, 2.1 Å apart.", "This is the lowest state found from 54 collinear starts. The list's distances and energies, per Fe, are from rougher runs with fewer k-points, on one structure close to the final one. With the two compared states relaxed and with the full k-points, this state lies 99 meV per Fe below the state that parallel spins led to. Some spins of a parallel start turned over by themselves, so there is no relaxed parallel state to compare with. The list leaves out further states, from −87 up."]}}